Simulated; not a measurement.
{"formula": "Y6PtO12", "space_group": "R-3", "property": "electric field gradients and quadrupole couplings", "method": {"name": "r²SCAN", "program": "dft", "known_error": "In our tests on 74 crystals, none a known magnet or with a U, 83 quadrupole couplings lay typically 10% from the measured ones, but small ones can be far off, and in four salts with nearly degenerate d orbitals Fe's Mössbauer splittings were mostly 1.6 to 3 times too large."}, "notes": ["The gradients are for atoms at rest. Vzz is the tensor's principal value of largest size. A coupling is the size of eQVzz/h, for the isotope's tabulated quadrupole moment Q (Stone, IAEA, INDC(NDS)-0833, 2021). A site's number counts its element's sites in the structure's order.", "Spin–orbit coupling is left out, which can move the gradients at and beside Pt. In our tests it moved some heavy elements' by next to nothing, and Bi's in Bi₂Se₃ by over half.", "The remaining notes are on the crystal's structure and ground state.", "The ground state's two gaps alone don't show whether spin–orbit coupling has inverted the bands.", "Without a U, r²SCAN can turn an insulating oxide or halide with moments into a metal.", "The magnetic orders were compared without spin–orbit coupling, which is strong on Pt, and can change which is lowest.", "r²SCAN can give a metal moments that are too large, or that the real one lacks, and can choose the wrong order."], "caution": "Some of these results are doubtful; see the notes after them.", "values": {"sites": {"Y": {"Vzz_1e21_V_per_m2": -13.1, "asymmetry": 0.3}, "Pt": {"Vzz_1e21_V_per_m2": null}, "O1": {"Vzz_1e21_V_per_m2": 2.56, "asymmetry": 0.77, "isotope": "17O", "quadrupole_coupling_size_MHz": 1.58, "highest_NQR_line_MHz": 0.434}, "O2": {"Vzz_1e21_V_per_m2": 10.9, "asymmetry": 0.38, "Vzz_axis": "towards a neighbouring Pt", "isotope": "17O", "quadrupole_coupling_size_MHz": 6.77, "highest_NQR_line_MHz": 1.98}}}, "structure": {"cell": {"a": 9.763, "c": 9.33}, "sites": [["Y", "18f", 0.0432, 0.2549, 0.6449], ["Pt", "3a", 0, 0, 0], ["O", "18f", 0.033, 0.2241, 0.4012], ["O", "18f", 0.0429, 0.1896, 0.8896]], "relaxed_in": "r²SCAN", "starting_structure": "a calculated one from the Alexandria database"}, "ground_state": {"method": "r²SCAN", "program": "dft", "energy_above_hull_meV_per_atom": 49, "magnetic_order": "ferromagnetic", "kind_of_order_is_decided_in_this_method": false}, "notes_on_the_results": {"notes": ["In 10²¹ V/m², Vzz comes out as +19.2 (asymmetry 0.64) at Pt. That isn't given as a value, since it's what is left of large parts that cancel, on which our codes have disagreed.", "By Löwdin's projections, O1's p orbital along the axis of Vzz holds 1.65 electrons, and the two across it 1.68 each on average; O2's p orbital along the axis of Vzz holds 1.48 electrons, and the two across it 1.73 each on average. These counts move charge from anions to cations, so they compare only between sites with like neighbours, and to about 0.03 electron. In our tests such counts followed large changes of a gradient, but not always those of about 10%.", "At Y, a coarser mesh of k-points may change the gradient by up to a quarter, or by 0.04 × 10²¹ V/m² where it is small.", "The gradients are those of the magnetic state, whose order, uneven filling of the orbitals or slight distortion can give a site a gradient or an asymmetry that the structure's symmetry forbids. Where it makes a site's atoms differ, the largest is given. Vzz runs from −2.54 to +2.56 at O1, from +8.8 to +10.9 at O2 and from −13.1 to −11.9 at Y. An NQR line leaves out the hyperfine field of that order, which would split it.", "The remaining notes are on the crystal's structure and ground state.", "The magnetic order is undecided, since the lowest states are too close to rank with confidence.", "A distortion to a lower symmetry strains the crystal by up to 0.4% and shifts atoms by up to 0.03 Å, which is averaged out in the structure that is given.", "By the formula's charges, its Pt has four 5d electrons, and in an octahedron spin–orbit coupling usually leaves such an ion with no moment (J = 0). So the real crystal may well have no moments on Pt, and no order of them. In our tests K₂OsBr₆ and Ba₂YIrO₆ kept their moments even with the coupling, though both are really non-magnetic (Warzanowski et al., doi:10.1103/PhysRevB.108.125120, 2023; and Hammerath et al., arXiv:1707.06027, 2017).", "Spin–orbit coupling takes the ground state's largest spin moment from 0.61 to 0.38 μB."]}, "run_times": {"this_property": ["r²SCAN single point with electric field gradients, 2 runs (19 atoms, spin-polarised): 89 s (392 k-points) and 2.8 min (810 k-points) on 16 vCPUs (AMD EPYC).", "r²SCAN single point (19 atoms, 392 k-points, spin-polarised): 2.1 min on 16 vCPUs (AMD EPYC).", "Together these used 1.7 vCPU-hours."]}}